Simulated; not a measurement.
{"formula": "SiC", "space_group": "R3m", "property": "second-order optical susceptibility", "method": {"name": "r²SCAN perturbation theory to third order, for the electrons at low frequency with the ions held", "program": "The DFT code, with our own scripts for the figures over directions", "known_error": "In our tests on 17 crystals with gaps over 1.5 eV in r²SCAN, a main entry was typically 15% from the one measured with infrared light and at worst 3 times it, in NaNO₂, and small entries were far rougher."}, "notes": ["The response has local fields but no excitons, and keeps r²SCAN's own gap, which is about 2.5 eV on its k-mesh, though a mesh can miss the band edges.", "d is half of χ⁽²⁾, in Voigt's notation with x along a and z along c. Symmetry, and Kleinman's at low frequency, gives the entries that aren't listed, and all change sign in the inverted crystal.", "A powder's d is Kurtz and Perry's root mean square over orientations, which ignores phase matching. The largest d is a size, without its sign.", "Miller's ratio is the powder's d over the cube of the mean linear susceptibility.", "The remaining notes are on the crystal's structure and ground state.", "The gap in r²SCAN is typically 20 to 30% too narrow, by our tests."], "values": {"powder_d_pm_per_V": 6.26, "largest_d_with_pump_and_harmonic_polarised_alike_pm_per_V": 11.1, "light_polarised_for_that_d": "along c", "d_pm_per_V": {"d33": 11.1, "d31": -5.64, "d22": -1.97}, "refractive_indices_for_light_polarised": {"across c": 2.557, "along c": 2.587}, "miller_ratio_pm_per_V": 0.036}, "measured": ["Measured on SiC (phase not stated): refractive index 2.68 (at 496 nm, in the basal plane).", "Measured on SiC (hexagonal, P63mc): refractive index 2.6794 (at 632.8 nm, along c, 298 K).", "Measured on SiC (hexagonal, P63mc): refractive index 2.6916 (at 488 nm, in the basal plane, 298 K).", "Measured on SiC (carborundum): refractive index 2.697 (at 589 nm, along c).", "Measured on SiC (phase not stated): refractive index 2.57 (at 2000 nm, in the basal plane).", "Measured on SiC (hexagonal, P63mc): refractive index 2.69 (at 589 nm, along c, 298 K)."], "structure": {"cell": {"a": 3.079, "c": 60.41}, "sites": [["Si", "3a", 0, 0, 0], ["Si", "3a", 0, 0, 0.0834], ["Si", "3a", 0, 0, 0.2083], ["Si", "3a", 0, 0, 0.2917], ["Si", "3a", 0, 0, 0.4584], ["Si", "3a", 0, 0, 0.5833], ["Si", "3a", 0, 0, 0.7084], ["Si", "3a", 0, 0, 0.8333], ["C", "3a", 0, 0, 0.0312], ["C", "3a", 0, 0, 0.1146], ["C", "3a", 0, 0, 0.2395], ["C", "3a", 0, 0, 0.3229], ["C", "3a", 0, 0, 0.4896], ["C", "3a", 0, 0, 0.6147], ["C", "3a", 0, 0, 0.7397], ["C", "3a", 0, 0, 0.8646]], "relaxed_in": "r²SCAN", "starting_structure": "a measured one from the Crystallography Open Database"}, "ground_state": {"method": "r²SCAN", "program": "dft", "energy_above_hull_meV_per_atom": 0, "magnetic_order": "none"}, "run_times": {"this_property": ["r²SCAN DFPT Raman tensors and χ⁽²⁾ with their ground state (16 atoms, 25 k-points, 675-point k-mesh for the density and further k-points of its own for the field's response): 85 s on 16 vCPUs (AMD EPYC)."]}}